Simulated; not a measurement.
{"formula": "Cu2As2O7", "space_group": "C2/m", "property": "lattice thermal conductivity", "of": {"temperature_K": 300}, "method": {"name": "harmonic phonons by finite displacements in r²SCAN", "program": "Our DFT code for the forces and phonopy 4.13 for the interpolation, with our own scripts for the force constants and sums", "known_error": "In our tests of r²SCAN, 11 of 136 crystals with a measured structure had an imaginary mode, and in 7 crystals whose lowest mode was at 20i to 73i cm⁻¹, VASP's lay within 9 cm⁻¹ of it."}, "notes": ["Wavevectors q are in the reciprocal axes of the conventional cell.", "The remaining notes are on the crystal's structure and ground state.", "A real form can lie above another if it is made at high pressure or temperature. DFT can also misrank two forms, as r²SCAN puts rutile above anatase, and hcp Co above bcc.", "r²SCAN can choose the wrong magnetic order, or give one to a crystal that really has none."], "caution": "Some of these results are doubtful; see the notes after them.", "values": {"conductivity_W_per_m_K": null}, "structure": {"cell": {"a": 7.231, "b": 8.247, "c": 4.89, "beta": 111.35}, "sites": [["Cu", "4g", 0, 0.3136, 0], ["As", "4i", 0.2061, 0, 0.4049], ["O", "2c", 0, 0, 0.5], ["O", "4i", 0.3982, 0, 0.7334], ["O", "8j", 0.2072, 0.1676, 0.2158]], "relaxed_in": "r²SCAN", "starting_structure": "a calculated one from the Materials Project"}, "ground_state": {"method": "r²SCAN", "program": "our DFT code", "energy_above_hull_meV_per_atom": 12, "magnetic_order": "antiferromagnetic"}, "notes_on_the_results": {"notes": ["No conductivity was calculated, since the Boltzmann equation needs every phonon to be real.", "There are imaginary modes at 6 of the 6 wavevectors that were calculated. The lowest calculated mode is 90i cm⁻¹ at q = (0, 0, 1/2). It has 75% of its kinetic energy on O and 23% on Cu. O moves furthest. So the crystal would distort at 0 K, unless zero-point motion prevents it. Heat can make such a structure stable, which harmonic phonons can't show.", "The remaining notes are on the crystal's structure and ground state.", "Another structure of this formula, a measured one (COD 4505377) in space group C2/c, lies 10 meV per atom below the crystal.", "Without a U, the gap in r²SCAN of a compound with moments on an open d shell can be several times too narrow."]}, "run_times": {"this_property": ["Our DFT code, r²SCAN single point, 90 runs (spin-polarised): from 15 s (22 atoms, 96 k-points) to 70 s (44 atoms, 48 k-points) on 16 vCPUs (AMD EPYC), summing to 59 min.", "Our DFT code, PBEsol+U single point, 4 runs (22 atoms, spin-polarised): from 9 s (20 k-points, light settings) to 16 s (40 k-points) on 4 vCPUs (AMD EPYC), summing to 49 s.", "Our DFT code, PBEsol+U single point (22 atoms, 144 k-points, spin-polarised): 17 s on 16 vCPUs (AMD EPYC).", "Our DFT code, PBEsol+U search for the lowest filling of the orbitals, 2 runs (22 atoms, 12 k-points, spin-polarised, light settings): 7 to 11 s each on 4 vCPUs (AMD EPYC).", "Our DFT code, PBEsol+U relaxation (22 atoms, 40 k-points, spin-polarised, 7 steps): 18 s on 16 vCPUs (AMD EPYC).", "Our DFT code, PBEsol+U single point with band energies, 3 runs (22 atoms, 144 k-points, spin-polarised): from 18 s (bands at 41 k-points) to 20 s (bands at 20 k-points) on 16 vCPUs, summing to 57 s.", "Our DFT code, PBEsol+U DFPT permittivity and Born charges with their ground state (22 atoms, 60 k-points, 96-point k-mesh for the field's response in a reduced basis, spin-polarised): 4.9 min on 16 vCPUs (AMD EPYC).", "phonopy, phonon spectrum and thermal properties from given force constants (11 atoms): 4 s on 4 vCPUs (AMD EPYC).", "phonopy, phonon density of states from given force constants (11 atoms): 3 s on 4 vCPUs (AMD EPYC).", "Together these used 17 vCPU-hours."]}}